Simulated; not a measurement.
{"formula": "MnTiVSe2S2", "space_group": "Cm", "property": "Bader charges", "method": {"name": "r²SCAN, with Bader's analysis of the density", "program": "our DFT code", "known_error": "In our tests on over 100 crystals, our DFT code's and VASP's mean charges of an element differed by 0.01 e in the median, and by about 0.3 e at most, in perchlorates, where our DFT code's match a calculation with all the electrons."}, "notes": ["A Bader charge is not an oxidation state: in a salt it's usually smaller, and in an alloy it also counts how the atoms share the space.", "Our own script averages the atoms' charges, and gives any maximum of the density on a bond between two like atoms of a non-metal or metalloid to those atoms.", "The remaining notes are on the crystal's structure and ground state.", "r²SCAN can choose the wrong magnetic order, or give one to a crystal that really has none."], "caution": "The crystal's structure or ground state is in some doubt; see the notes after the results.", "structure": {"cell": {"a": 13.544, "b": 3.576, "c": 6.207, "beta": 116.62}, "sites": [["Mn", "2a", 0, 0, 0], ["Ti", "2a", 0.2604, 0, 0.2179], ["V", "2a", 0.748, 0, 0.7925], ["Se", "2a", 0.3682, 0, 0.7051], ["Se", "2a", 0.6399, 0, 0.3158], ["S", "2a", 0.1303, 0, 0.8142], ["S", "2a", 0.8782, 0, 0.2145]], "relaxed_in": "r²SCAN", "starting_structure": "a calculated one from the Open Quantum Materials Database"}, "values": {"mean_charges_e": {"Mn": 1.2, "Ti": 1.73, "V": 1.36, "Se": -1.04, "S": -1.11}, "mean_basin_volumes_Å3": {"Mn": 11.5, "Ti": 9.5, "V": 10.5, "Se": 26.6, "S": 24.9}}, "ground_state": {"method": "r²SCAN", "program": "our DFT code", "energy_above_hull_meV_per_atom": 0, "magnetic_order": "antiferromagnetic"}, "notes_on_the_results": {"notes": ["The remaining notes are on the crystal's structure and ground state.", "In its magnetic order, a distortion shifts atoms by up to 0.01 Å, which is averaged out in the structure that is given.", "Without a U, the gap in r²SCAN of a compound with moments on an open d shell can be several times too narrow."]}, "run_times": {"this_property": ["Our DFT code, r²SCAN single point with Bader charges (14 atoms, 384 k-points, spin-polarised): 2.2 min on 16 vCPUs (AMD EPYC)."]}}